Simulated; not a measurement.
{"formula": "CuBSe2", "space_group": "I-42d", "property": "phonon-limited carrier mobility", "of": {"carriers": "holes"}, "method": {"name": "Iterated Boltzmann equation with all phonons and electron–phonon matrix elements in PBEsol at the structure given, dipoles and quadrupoles included, on bands that our own script fitted to HSE06's, with spin–orbit coupling in the bands but not in the permittivities", "program": "ABINIT 10.8.3, and our DFT code for HSE06's bands", "known_error": "It leaves out defects, dopants and two-phonon scattering, and in our tests on ten mobilities it gave 0.7 to 3.2 times the measured value, and typically 1.7 times."}, "notes": ["The conductivity mass is the harmonic mean over three axes.", "Values without an axis are means over directions.", "The acoustic phonons' share is that of the resistivity's mean over directions, on the coarser mesh of wavevectors.", "The remaining notes are on the crystal's structure and ground state.", "r²SCAN puts Cu's and Ag's filled d levels too high, so such a compound's gap is typically 0.6 to 1.1 eV too narrow, and can close."], "caution": "Some of these results are doubtful; see the notes after them.", "values": {"drift_mobility_300K_cm2_per_V_s": 790, "drift_mobility_by_axis_300K_cm2_per_V_s": {"a": 680, "c": 1000}, "weighted_mobility_300K_cm2_per_V_s": 340, "diffusion_coefficient_300K_cm2_per_s": 20, "momentum_relaxation_time_300K_fs": 220, "acoustic_branches_share_of_resistance_to_nearest_5_percent": 10, "conductivity_mass_300K_in_electron_masses": 0.48, "conductivity_mass_by_axis_300K_in_electron_masses": {"a": 0.57, "c": 0.37}, "density_of_states_mass_of_all_valleys_300K_in_electron_masses": 0.57, "effective_density_of_states_300K_1e19_per_cm3": 1.1, "modelled_seebeck_coefficient_at_1e18_per_cm3_300K_microvolt_per_K": 360, "modelled_highest_power_factor_300K_microwatt_per_cm_K2": 30, "electronic_permittivity": 8.4, "static_permittivity": 9.3, "highest_phonon_energy_meV": 76}, "structure": {"cell": {"a": 5.287, "c": 9.67}, "sites": [["Cu", "4a", 0, 0, 0], ["B", "4b", 0, 0, 0.5], ["Se", "8d", 0.2964, 0.25, 0.125]], "relaxed_in": "r²SCAN", "starting_structure": "a calculated one from the Materials Project"}, "ground_state": {"method": "r²SCAN", "program": "our DFT code", "energy_above_hull_meV_per_atom": 42, "magnetic_order": "none"}, "notes_on_the_results": {"notes": ["The holes lie in one valley at Γ. The band's next maximum is 0.43 eV further from the gap, in four valleys near k = (0.6, 0, 0) in the cell's reciprocal vectors. The valleys' places and number are PBEsol's.", "The permittivities are PBEsol's, with its gap widened by 1.02 eV, as much as HSE06 widens it between PBEsol's edges. 1/ε∞ − 1/ε₀, together with the polar phonons' energy, sets how strongly those of long wavelength scatter. At shorter wavelengths the scattering keeps more of PBEsol's own screening.", "The Seebeck coefficient and the power factor are from a model with these carriers alone, in which the conductivity is a power of the energy, fitted to the Boltzmann equation's solution. The power factor is the highest within the doping that the model covers, at about 9 × 10¹⁸ per cm³. The model leaves out scattering by dopants, screening by their carriers, and phonon drag. In our tests on 19 samples of seven crystals, within the doping that it covers, it gave 0.3 to 1.4 times the measured Seebeck coefficients, and typically 0.8 times. It gave 1.2 to 6 times four measured power factors. With a third as many wavevectors the power factor is 10% higher.", "With PBEsol's own bands (conductivity mass 0.51 mₑ) and electronic permittivity (10.0), the mobility would be about 1.2 times as high. With a third as many wavevectors for the carriers, the mobility is 18% higher, so a finer mesh would probably lower it further. That is for the mean. The coarser mesh gives 770 in the basal plane and 1,300 along c."]}, "run_times": {"this_property": ["ABINIT, PBEsol search for band valleys with its ground state (8 atoms, bands with spin–orbit coupling): 41 min on 32 vCPUs (AMD EPYC).", "ABINIT, PBEsol DFPT electron–phonon coupling with its ground state and iterative Boltzmann mobilities (8 atoms, 3×3×3 q-mesh, k-meshes up to 34×34×34 near the band edge, bands with spin–orbit coupling): 2.5 h on 60 vCPUs (AMD EPYC)."]}}